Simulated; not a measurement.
{"formula": "Na3PuS4", "space_group": "P2/c", "property": "refractive index and optical absorption", "method": {"name": "r²SCAN by independent particles, moved to HSE06's gap, without excitons, local fields, phonons or spin–orbit coupling", "program": "dft", "known_error": "We have no test on magnets, and in our tests on 54 other crystals with direct gaps over 1.2 eV, it missed the refractive index measured below the gap by 3% on average."}, "notes": ["Spin–orbit coupling, which is left out, splits a partly filled f shell, and may change the gap and this spectrum markedly.", "The onsets share the error of HSE06's gap. We have no test on such magnets, and in our tests on four magnetic dioxides of actinides HSE06 missed the measured gap by 0.3 eV on average.", "Coordinates of k are in the reciprocal axes of the conventional cell.", "The remaining notes are on the crystal's structure and ground state.", "A partly filled 5f shell has several states in r²SCAN, and a calculation can end in one that is up to 0.1 eV per atom above the lowest, with another gap and another ranking of the magnetic orders.", "r²SCAN puts the filled 5f levels of plutonium too high and the empty ones too low, so the real gap may be much wider than r²SCAN's.", "r²SCAN can choose the wrong magnetic order, or give one to a crystal that really has none."], "caution": "Some of these results are doubtful; see the notes after them.", "values": {"refractive_index_at_long_wavelengths": 2.69, "electronic_permittivity": 7.24, "refractive_index_at_589_nm": 2.66, "refractive_index_at_589_nm_by_polarisation": {"at 39° from c": 2.47, "at 40° from b": 2.62, "at 52° from c": 2.88}, "birefringence_at_long_wavelengths": 0.412, "birefringence_at_589_nm": 0.401, "abbe_number": null, "onset_of_direct_absorption_at_1_per_μm_eV": 0.98, "onset_above_band_gap_eV": 0.19, "onset_of_direct_absorption_at_10_per_μm_eV": 1.25, "direct_absorption_at_589_nm_per_μm": 17, "efficiency_of_an_ideal_solar_cell_0.5_μm_thick_by_direct_absorption_percent": 22.8}, "structure": {"cell": {"a": 6.974, "b": 8.017, "c": 6.915, "beta": 110.32}, "sites": [["Na", "2e", 0, 0.1137, 0.25], ["Na", "2e", 0, 0.6303, 0.25], ["Na", "2f", 0.5, 0.8794, 0.25], ["Pu", "2f", 0.5, 0.3698, 0.25], ["S", "4g", 0.2632, 0.1468, 0.0269], ["S", "4g", 0.2803, 0.3939, 0.4989]], "relaxed_in": "r²SCAN", "starting_structure": "a calculated one from the Alexandria database"}, "ground_state": {"method": "r²SCAN", "program": "dft", "energy_above_hull_meV_per_atom": 72, "magnetic_order": "ferromagnetic", "kind_of_order_is_decided_in_this_method": false}, "notes_on_the_results": {"notes": ["Every transition is moved up by 0.55 eV, which makes the least direct gap 0.98 eV, as in HSE06. The band gap in HSE06 is 0.79 eV, and without phonons nothing is absorbed between the two.", "The transition across r²SCAN's least direct gap, at a point near k = (0.02, 0, 0.17), is weak: its Kane energy 2|p|²/m is 0.05 eV, as a mean over polarisations. No transition at that point up to 3.0 eV higher has a mean Kane energy of 1 eV.", "Some polarisation reaches 1 per μm at 0.98 eV, and at 1.10 eV all of them do, a spread of 0.12 eV. The first polarisation lies at 12° from b and the last at 39° from a, 85° apart.", "Up to 8 eV, the mean ε₂, smoothed by 0.1 eV, has peaks of 3.9 at 1.3 eV, 4.4 at 2.2 eV, 4.4 at 3.5 eV and 3.9 at 6.1 eV.", "Light of 589 nm lies above the direct gap, so the index there is the real part of a complex one, which we haven't tested and which can change fast with the wavelength. The mean index doesn't rise from 656 nm to 486, where it is 2.76 and 2.39, so it has no Abbe number.", "Sunlight (AM1.5G) offers 54.9 mA/cm² above the band gap of 0.79 eV, of which a film 500 nm thick on a mirror, with no reflection at its front, absorbs 48.8 by direct transitions. With only the radiative loss of a perfect absorber with that gap, a film's efficiency would be 22.8%. That is as uncertain as the absorption near the edge.", "The shift exceeds the gap that it corrects, so the strength of the absorption near the edge is uncertain. Where that absorption is strong, the index is uncertain too, even at long wavelengths. In a magnet one shift for all transitions is crude, and those within an ion's own shell, which colour many such crystals, are missing. Its magnetic order, with its orbitals, has less symmetry than the given structure, and so adds to any difference between polarisations. Domains, or warmth, would average that part out. With Pu, spin–orbit coupling could lower the edge by anything from almost nothing to about 1.2 eV, and no value from this spectrum is corrected for that. If p, d or f levels of Pu form a band edge, spin–orbit coupling mixes them, which can brighten a weak or forbidden transition, though not one that parity forbids, and can shrink the spread between polarisations. r²SCAN misplaces the f levels of Pu, so the transitions from or to them are unreliable.", "The remaining notes are on the crystal's structure and ground state.", "The ground state's moments on plutonium are the spins alone, without the orbital moments that spin–orbit coupling brings. The real moments on plutonium, and their order, may be quite different, or they may vanish.", "The magnetic order is undecided, since an order that lay near or below parallel spins in rougher runs has no final run on this structure."]}, "run_times": {"this_property": ["HSE06 single point with band energies (16 atoms, 3×3×3 k-mesh, bands at 9 k-points, spin-polarised): 53 min on 16 vCPUs (Intel Xeon).", "PBEsol+U single point, 2 runs (16 atoms, 8 k-points, spin-polarised): 19 s to 3.8 min each on 4 vCPUs (Intel Xeon).", "PBEsol+U search for the lowest filling of the orbitals (16 atoms, 8 k-points, spin-polarised, light settings): 4.9 min on 4 vCPUs (Intel Xeon).", "HSE06 single point (16 atoms, 3×3×3 k-mesh, spin-polarised): 16 min on 16 vCPUs (Intel Xeon).", "r²SCAN single point with independent-particle optics, with its SCF unconverged (16 atoms, 120 k-points, 92 empty bands, spin-polarised): 5.9 min on 16 vCPUs (Intel Xeon).", "r²SCAN single point with independent-particle optics (16 atoms, 120 k-points, 92 empty bands, k·p interpolation between the k-points, spin-polarised): 21 min on 32 vCPUs (Intel Xeon).", "r²SCAN single point with independent-particle optics (16 atoms, 120 k-points, 1 k-point for the optics, 45 empty bands, spin-polarised): 9.4 min on 16 vCPUs (Intel Xeon).", "Together these used 34 vCPU-hours."]}}